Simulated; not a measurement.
{"formula": "NaCuMgS2", "space_group": "P2/c", "property": "electric field gradients and quadrupole couplings", "method": {"name": "r²SCAN", "program": "dft", "known_error": "In our tests on 74 crystals, 83 quadrupole couplings of various elements lay typically 10% from the measured ones, and within 25% four times in five, though small ones can be far off."}, "notes": ["The gradients are for atoms at rest. Vzz is the tensor's principal value of largest size. A coupling is the size of eQVzz/h, for the isotope's tabulated quadrupole moment Q (Stone, IAEA, INDC(NDS)-0833, 2021).", "The remaining notes are on the crystal's structure and ground state.", "r²SCAN puts Cu's and Ag's filled d levels too high, so such a compound's gap is typically 0.6 to 1.1 eV too narrow, and can close."], "structure": {"cell": {"a": 6.426, "b": 5.074, "c": 6.603, "beta": 100.19}, "sites": [["Na", "2e", 0, 0.3412, 0.25], ["Cu", "2b", 0.5, 0.5, 0], ["Mg", "2f", 0.5, 0.994, 0.25], ["S", "4g", 0.2574, 0.2102, 0.9607]], "relaxed_in": "r²SCAN", "starting_structure": "a calculated one from the Alexandria database"}, "values": {"sites": {"Na": {"Vzz_1e21_V_per_m2": -0.83, "asymmetry": 0.53, "isotope": "23Na", "quadrupole_coupling_size_MHz": 2.09, "highest_NQR_line_MHz": 1.09}, "Cu": {"Vzz_1e21_V_per_m2": -12.1, "asymmetry": 0.2, "Vzz_axis": "towards a neighbouring S", "isotope": "63Cu", "quadrupole_coupling_size_MHz": 64.2, "highest_NQR_line_MHz": 32.3}, "Mg": {"Vzz_1e21_V_per_m2": 1.22, "asymmetry": 0.32, "isotope": "25Mg", "quadrupole_coupling_size_MHz": 5.86, "highest_NQR_line_MHz": 1.72}, "S": {"Vzz_1e21_V_per_m2": 3.43, "asymmetry": 0.15, "isotope": "33S", "quadrupole_coupling_size_MHz": 5.76, "highest_NQR_line_MHz": 2.89}}}, "ground_state": {"method": "r²SCAN", "program": "dft", "energy_above_hull_meV_per_atom": 73, "magnetic_order": "none"}, "notes_on_the_results": {"notes": ["By Löwdin's projections, Cu's d orbitals hold 9.79 electrons, and dxy + dx²−y² − (dxz + dyz)/2 − dz² is +0.17, with z along the axis of Vzz. These counts move charge from anions to cations, so they compare only between sites with like neighbours, and to about 0.03 electron. A positive imbalance makes Vzz more positive, but uneven p orbitals, which aren't counted, often outweigh it."]}, "run_times": {"this_property": ["r²SCAN single point with electric field gradients (10 atoms, 168 k-points): 20 s on 4 vCPUs (Intel Xeon).", "r²SCAN single point (10 atoms, 168 k-points): 24 s on 4 vCPUs (Intel Xeon).", "Together these used 2.9 vCPU-minutes."]}}